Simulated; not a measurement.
{"material": "Hf0.5Zr0.5O2 with Ge on 18.8% of the cation sites, stress-free", "wanted": "its permittivity, stiffness and piezoelectric constants", "series": ["Hf0.5Zr0.5O2 with 6 X on cation sites, in a cell of 32 formula units, stress-free: the element X changes", "Hf0.5Zr0.5O2 with n Ge on cation sites, in a cell of 32 formula units, stress-free: the number n changes", "Fluorite oxides with 6 Ge on cation sites, in a cell of 32 formula units, stress-free: the host changes"], "method": "Plane-wave PAW DFT in our DFT code, at 0 K, in a neutral periodic cell of 32 formula units, Hf13Zr13Ge6O64, with a smooth cutoff centred at 570 eV (510 in HSE06). Structures were searched with the learned potential PET-MAD, and relaxed on the forces of r²SCAN+rVV10. The cations are in one fixed quasi-random arrangement. The search for the tetragonal phase leans against forms in which Hf and Zr lose their eighth bond, so such a form can lie lower. The cell's edges are relaxed and its angles held, but for the monoclinic one. Values in r²SCAN, PBEsol, LDA and HSE06 are each relaxed again in that functional, on its own lattice. Gaps are between the last filled and the first empty level on four k-points that include Γ, after a search for lower electronic states. Optical permittivities and Born charges are by perturbation theory, on k-points that our DFT code refines. The ions' harmonic response, the stiffness and the Berry phases are by finite differences on the k-point (¼, ¼, ¼), and in HSE06 on those four points.", "definitions": "Permittivities are relative and at fixed strain, stiffnesses are at fixed field, and piezoelectric constants are the proper ones. All are those of one domain, with no part from moving walls, hopping defects or a change of phase. Axes 1, 2 and 3 are x, y and z, which lie along or near each cell's a, b and c. In the polar phase a is the long axis, and c points along the polarisation as counted from the fluorite structure. The tetragonal phase has a cell like the fluorite's, and its fourfold axis is that of its largest shift, which is usually a. d33f is along c, with the plane across it clamped. A mean is a third of the trace. The effective polar frequency is that at which one vibration with all the Born charges' strength would give the ions' part of the permittivity. The shifts are means along axis 3, for a field or a strain along it, and linearity is tested only there. Coordinations are Hoppe's effective ones.", "known_errors": ["Mean errors of r²SCAN+rVV10 against measurements at room temperature, with marks that were set beforehand: monoclinic and polar fluorites' static permittivity, 17% on 4 values (mark 25%); bulk yttria-stabilised zirconia's static permittivity, 21% on 4 values (mark 20%) and 44% on 1 change with doping, which misses; doped tetragonal and cubic films' static permittivity, 41% on 6 values (mark 25%), which misses; yttria-stabilised zirconia's optical permittivity, 9% on 1 value (mark 10%).", "For HfO2 and its alloys alone, the sizes were off by these amounts: static permittivity −31 to +145% (8 values).", "For ZrO2 and its alloys alone, the sizes were off by these amounts: static permittivity −11 to +27% (6 values); optical permittivity +9% (1 value).", "Laboratories differ by up to about half on these permittivities. Stiffnesses, piezoelectric constants, strained films and uncompensated vacancies weren't checked against measurements.", "Against denser k-meshes, in one or two doped cells, the semilocal permittivities, stiffnesses and e33 moved by 0.2% at most, and the shears' e by under 2%, but the one k-point splits tetragonal HfO2's two equal principal values by up to 6%.", "In 16 polar cells VASP, along our DFT code's patterns of shifts, differed on average by 2.9% in the ions' part of ε33, 3.7% in e33 and 0.6% in C33.", "In 3 doped hafnias, the standard deviation between two or three quasi-random arrangements was 0 to 2% in the monoclinic phase's mean static permittivity, 1 to 5% in the polar one's, 18 to 39% in the tetragonal one's and 7 to 43% in e33.", "In 5 doped zirconias, the standard deviation between two or three quasi-random arrangements was 0 to 1% in the monoclinic phase's mean static permittivity, 1 to 10% in the polar one's, 2 to 7% in the tetragonal one's and 3 to 32% in e33."], "doubts": ["Some of these results are doubtful; see the notes after them."], "phases": {"polar orthorhombic (Pca2₁)": {"mean_static_permittivity": {"r²SCAN+rVV10": 30.9, "PBEsol": 35.1, "LDA": 26.7}, "static_permittivity_11_22_33": {"r²SCAN+rVV10": [19.9, 36.6, 36.1], "PBEsol": [20.4, 39.3, 45.8], "LDA": [19.7, 30.1, 30.4]}, "mean_optical_permittivity": {"r²SCAN+rVV10": 4.75, "PBEsol": 5.18, "LDA": 5.21}, "e33_C_per_m2": {"LDA": -1.63}, "e31_C_per_m2": {"LDA": -2.32}, "e32_C_per_m2": {"LDA": -2.04}, "e15_C_per_m2": {"LDA": -0.53}, "e24_C_per_m2": {"LDA": 1.22}, "d33_pm_per_V": {"LDA": -1.5}, "d31_pm_per_V": {"LDA": -7.0}, "d32_pm_per_V": {"LDA": -3.1}, "d15_pm_per_V": {"LDA": -15.1}, "d24_pm_per_V": {"LDA": 20.6}, "d33f_pm_per_V": {"LDA": -4.29}, "C11_C22_C33_GPa": {"LDA": [257, 348, 377]}, "C23_C13_C12_GPa": {"LDA": [139, 92, 113]}, "C44_C55_C66_GPa": {"LDA": [70, 39, 90]}, "Hill_bulk_and_shear_moduli_GPa": {"LDA": [181, 75]}, "gap_eV": {"r²SCAN+rVV10": 4.03, "PBEsol": 3.57, "LDA": 3.35}, "lattice_constants_A": {"r²SCAN+rVV10": [5.319, 4.966, 5.031], "PBEsol": [5.339, 4.953, 5.029], "LDA": [5.233, 4.93, 4.986]}, "no_value": {"r²SCAN+rVV10": "It's unstable against some strain, so nothing that rests on its stiffness is given.", "r²SCAN": "It relaxed to a structure nearer to the Pbcn phase. It ended 0.15 Å rms from the pure Pbcn phase, with 0 atoms over 0.7 Å from its sites, and 5% of the way to the tetragonal phase.", "PBEsol": "It's unstable against some strain, so nothing that rests on its stiffness is given.", "HSE06": "It relaxed to a structure nearer to the Pbcn phase. It ended 0.13 Å rms from the pure Pbcn phase, with 0 atoms over 0.7 Å from its sites, and 2% of the way to the monoclinic phase."}, "what_explains_them_in_r²SCAN+rVV10": {"volume_per_cation_site_A3": 33.22, "density_g_per_cm3": 7.757, "by_element": {"Ge": {"coordination": 5.2, "bond_A": 1.889, "bader_charge_e": 2.52, "mean_born_charge_e": 4.36, "shift_against_O_pm_per_MV_per_cm": 0.62}, "Hf": {"coordination": 6.0, "bond_A": 2.095, "bader_charge_e": 2.73, "mean_born_charge_e": 5.25, "shift_against_O_pm_per_MV_per_cm": 1.83}, "Zr": {"coordination": 6.3, "bond_A": 2.124, "bader_charge_e": 2.69, "mean_born_charge_e": 5.29, "shift_against_O_pm_per_MV_per_cm": 1.52}, "O": {"coordination": 2.9, "bond_A": 2.053, "bader_charge_e": -1.34, "mean_born_charge_e": -2.55}}, "largest_shear_stress_that_the_held_shape_leaves_GPa": 0.5, "anions'_mean_polar_shift_A": 0.155, "effective_polar_frequency_per_cm": 253, "ions'_part_of_the_permittivity_33": {"linear": 31.3, "between fields of ±1 MV/cm": 33.8}}}, "tetragonal (P4₂/nmc)": {"mean_static_permittivity": {"r²SCAN+rVV10": 28.4, "r²SCAN": 27.7, "PBEsol": 29.5, "LDA": 32.7, "HSE06": 26.2}, "static_permittivity's_principal_values": {"r²SCAN+rVV10": [17.2, 30.1, 38.1], "r²SCAN": [17.1, 28.5, 37.3], "PBEsol": [18.0, 29.2, 41.4], "LDA": [18.7, 32.5, 46.9], "HSE06": [16.9, 26.6, 35.2]}, "mean_optical_permittivity": {"r²SCAN+rVV10": 4.74, "r²SCAN": 4.71, "PBEsol": 5.18, "LDA": 5.19, "HSE06": 4.41}, "Hill_bulk_and_shear_moduli_GPa": {"r²SCAN+rVV10": [176, 54]}, "gap_eV": {"r²SCAN+rVV10": 4.25, "r²SCAN": 4.31, "PBEsol": 3.54, "LDA": 3.53, "HSE06": 5.55}, "lattice_constants_A": {"r²SCAN+rVV10": [5.257, 4.992, 5.032], "r²SCAN": [5.289, 5.0, 5.049], "PBEsol": [5.248, 4.993, 5.031], "LDA": [5.175, 4.958, 4.984], "HSE06": [5.285, 4.993, 5.046]}, "share_of_Hf_and_Zr_with_eight_bonds_of_those_that_vacancies_allow": {"r²SCAN+rVV10": 0.5, "r²SCAN": 0.5, "PBEsol": 0.5, "LDA": 0.58, "HSE06": 0.42}, "what_explains_them_in_r²SCAN+rVV10": {"volume_per_cation_site_A3": 33.01, "density_g_per_cm3": 7.806, "by_element": {"Ge": {"coordination": 4.8, "bond_A": 1.85, "bader_charge_e": 2.52, "mean_born_charge_e": 4.18, "shift_against_O_pm_per_MV_per_cm": 0.89}, "Hf": {"coordination": 6.2, "bond_A": 2.112, "bader_charge_e": 2.73, "mean_born_charge_e": 5.2, "shift_against_O_pm_per_MV_per_cm": 1.53}, "Zr": {"coordination": 6.2, "bond_A": 2.125, "bader_charge_e": 2.69, "mean_born_charge_e": 5.3, "shift_against_O_pm_per_MV_per_cm": 1.42}, "O": {"coordination": 2.7, "bond_A": 2.04, "bader_charge_e": -1.34, "mean_born_charge_e": -2.52}}, "largest_shear_stress_that_the_held_shape_leaves_GPa": 1.0, "anions'_mean_tetragonal_shift_along_a_b_c_A": [0.38, 0.04, 0.03], "effective_polar_frequency_per_cm": 263, "ions'_part_of_the_permittivity_33": {"linear": 31.4, "between fields of ±1 MV/cm": 31.5}}}, "monoclinic (P2₁/c)": {"mean_static_permittivity": {"r²SCAN+rVV10": 18.7, "r²SCAN": 18.6, "PBEsol": 19.2, "LDA": 18.5, "HSE06": 17.9}, "static_permittivity's_principal_values": {"r²SCAN+rVV10": [15.5, 19.3, 21.3], "r²SCAN": [15.6, 19.2, 21.1], "PBEsol": [16.5, 19.6, 21.5], "LDA": [15.9, 18.9, 20.6], "HSE06": [15.1, 18.5, 20.1]}, "mean_optical_permittivity": {"r²SCAN+rVV10": 4.62, "r²SCAN": 4.6, "PBEsol": 5.04, "LDA": 5.04, "HSE06": 4.3}, "Hill_bulk_and_shear_moduli_GPa": {"r²SCAN+rVV10": [190, 81]}, "gap_eV": {"r²SCAN+rVV10": 4.02, "r²SCAN": 4.01, "PBEsol": 3.36, "LDA": 3.38, "HSE06": 5.19}, "lattice_constants_A": {"r²SCAN+rVV10": [5.356, 5.062, 5.057], "r²SCAN": [5.374, 5.077, 5.072], "PBEsol": [5.343, 5.064, 5.07], "LDA": [5.288, 5.022, 5.032], "HSE06": [5.366, 5.075, 5.068]}, "what_explains_them_in_r²SCAN+rVV10": {"angles_deg": [90.0, 90.0, 97.2], "volume_per_cation_site_A3": 34.01, "density_g_per_cm3": 7.577, "by_element": {"Ge": {"coordination": 4.9, "bond_A": 1.867, "bader_charge_e": 2.52, "mean_born_charge_e": 4.23, "shift_against_O_pm_per_MV_per_cm": 0.56}, "Hf": {"coordination": 6.3, "bond_A": 2.107, "bader_charge_e": 2.72, "mean_born_charge_e": 5.13, "shift_against_O_pm_per_MV_per_cm": 0.6}, "Zr": {"coordination": 6.2, "bond_A": 2.118, "bader_charge_e": 2.69, "mean_born_charge_e": 5.24, "shift_against_O_pm_per_MV_per_cm": 0.63}, "O": {"coordination": 2.9, "bond_A": 2.049, "bader_charge_e": -1.34, "mean_born_charge_e": -2.5}}, "largest_shear_stress_that_the_held_shape_leaves_GPa": 1.0, "effective_polar_frequency_per_cm": 337, "ions'_part_of_the_permittivity_33": {"linear": 14.7, "between fields of ±1 MV/cm": 14.8}}}}, "changes": {"from": "Hf0.5Zr0.5O2, stress-free", "the polar phase's mean static permittivity": {"r²SCAN+rVV10": 8.0, "PBEsol": 10.9, "LDA": 4.0, "methods_agree_on_the_sign": "yes"}, "the polar phase's e33, in C/m²": {"LDA": -0.02, "methods_agree_on_the_sign": "only one method"}, "the polar phase's d33 with its plane clamped, in pm/V": {"LDA": -0.13, "methods_agree_on_the_sign": "only one method"}, "the tetragonal phase's mean static permittivity": {"r²SCAN+rVV10": -31.8, "r²SCAN": -49.6, "PBEsol": -33.9, "LDA": -13.5, "HSE06": -36.7, "methods_agree_on_the_sign": "yes"}, "the monoclinic phase's mean static permittivity": {"r²SCAN+rVV10": 0.2, "r²SCAN": -0.2, "PBEsol": -0.2, "LDA": 0.0, "HSE06": -0.2, "methods_agree_on_the_sign": "too close to tell"}}, "r²SCAN+rVV10_structure_of_the_polar_phase": {"cell_A": [[10.638, 0.0, 0.0], [0.0, 9.932, 0.0], [0.0, 0.0, 10.062]], "fractional_positions": {"Ge": "0.9720 0.0079 0.9986; 0.7867 0.4955 0.7397; 0.5172 0.7268 0.7291; 0.4698 0.5022 0.4913; 0.5269 0.2379 0.2347; 0.2809 0.5120 0.7423", "Hf": "0.9846 0.9974 0.5035; 0.0191 0.7674 0.2528; 0.9922 0.5054 0.5013; 0.0147 0.2513 0.7512; 0.7399 0.7557 0.4940; 0.7343 0.2678 0.5086; 0.5203 0.7562 0.2462; 0.4676 0.4862 0.0096; 0.5233 0.2580 0.7482; 0.2740 0.0027 0.2471; 0.2285 0.7509 0.0051; 0.2348 0.7655 0.5071; 0.2254 0.2558 0.0016", "Zr": "0.0105 0.7621 0.7601; 0.9738 0.4899 0.0078; 0.0154 0.2556 0.2601; 0.7596 0.9897 0.7459; 0.7631 0.9967 0.2390; 0.7250 0.7307 0.9774; 0.7603 0.4892 0.2655; 0.7274 0.2615 0.0063; 0.4884 0.9832 0.9884; 0.4917 0.9895 0.5040; 0.2682 0.9958 0.7586; 0.2599 0.4914 0.2632; 0.2443 0.2617 0.5121", "O": "0.8432 0.8548 0.8713; 0.8908 0.8597 0.6228; 0.8603 0.8608 0.3704; 0.9171 0.8864 0.1240; 0.9173 0.5974 0.8308; 0.8169 0.5943 0.5826; 0.9274 0.6007 0.3336; 0.8103 0.5914 0.0884; 0.8299 0.3753 0.8775; 0.9089 0.3793 0.6382; 0.8653 0.3612 0.3876; 0.8817 0.3532 0.1337; 0.9304 0.0906 0.8397; 0.8319 0.1109 0.5944; 0.9223 0.0983 0.3359; 0.8239 0.0974 0.0704; 0.5828 0.8466 0.8523; 0.6441 0.8870 0.6116; 0.6120 0.9014 0.3620; 0.6537 0.8787 0.1053; 0.6741 0.6181 0.8105; 0.5623 0.6445 0.5724; 0.6813 0.6615 0.3253; 0.5638 0.6439 0.0774; 0.5768 0.3609 0.9082; 0.6749 0.3743 0.6704; 0.6074 0.4126 0.4180; 0.6253 0.3794 0.1549; 0.6694 0.1302 0.8491; 0.5836 0.1515 0.5832; 0.6779 0.1754 0.3236; 0.5746 0.1362 0.0958; 0.3379 0.8722 0.8950; 0.4018 0.8464 0.6428; 0.3616 0.8729 0.3857; 0.4050 0.8663 0.1330; 0.4242 0.6075 0.8223; 0.3179 0.5961 0.5809; 0.4300 0.6047 0.3409; 0.3162 0.5943 0.0922; 0.3248 0.3928 0.8817; 0.4178 0.3836 0.6338; 0.3570 0.3827 0.4001; 0.3920 0.3437 0.1439; 0.4279 0.1035 0.8303; 0.3322 0.0952 0.5828; 0.4350 0.1204 0.3304; 0.3218 0.0944 0.0724; 0.0867 0.8913 0.9053; 0.1406 0.8959 0.6399; 0.1102 0.8963 0.3887; 0.1658 0.8677 0.1520; 0.1777 0.6408 0.8259; 0.0699 0.6652 0.5836; 0.1758 0.6549 0.3417; 0.0629 0.6521 0.0819; 0.0758 0.3628 0.9004; 0.1656 0.3970 0.6554; 0.1117 0.3908 0.3909; 0.1360 0.3847 0.1374; 0.1795 0.1561 0.8276; 0.0769 0.1610 0.5770; 0.1834 0.1606 0.3316; 0.0693 0.1325 0.0832"}}, "notes_on_the_results": {"doubts": ["In r²SCAN+rVV10 and PBEsol the polar cell lies 26 to 29% of the way from the pure phase to the monoclinic phase, so its piezoelectric constants can be far from an undistorted one's.", "In r²SCAN+rVV10 and PBEsol the polar cell would deform if it were wholly free, so its permittivity is only that of a held cell.", "In every method the tetragonal cell has distorted with the cell's own period, and only 42 to 58% of the Hf and Zr that could have eight bonds keep them. That can halve its permittivity.", "In r²SCAN+rVV10, r²SCAN and HSE06 the monoclinic cell lies 26 to 27% of the way from the pure phase to the polar phase, so its permittivity can be far from an undistorted one's."]}, "run_times": ["one phase's search with PET-MAD, and its r²SCAN+rVV10 relaxations in our DFT code, 3 runs (96 atoms): 229 to 504 s each on 4 vCPUs (AMD EPYC).", "one phase's search with PET-MAD, and its r²SCAN+rVV10 relaxations in our DFT code, 3 runs (96 atoms): 165 to 335 s each on 8 vCPUs (AMD EPYC).", "r²SCAN+rVV10 relaxations and responses to fields and strains, for 3 phases, in our DFT code (96 atoms): 4,653 s on 8 vCPUs (AMD EPYC).", "the phases relaxed again in r²SCAN, in our DFT code, with steps from PET-MAD (96 atoms): 339 s on 4 vCPUs (AMD EPYC).", "r²SCAN relaxations and responses to fields and strains, for 2 phases, in our DFT code (96 atoms): 1,268 s on 8 vCPUs (AMD EPYC).", "the phases relaxed again in PBEsol, in our DFT code, with steps from PET-MAD (96 atoms): 209 s on 4 vCPUs (AMD EPYC).", "PBEsol relaxations and responses to fields and strains, for 3 phases, in our DFT code (96 atoms): 1,701 s on 8 vCPUs (AMD EPYC).", "the phases relaxed again in LDA, in our DFT code, with steps from PET-MAD (96 atoms): 261 s on 4 vCPUs (AMD EPYC).", "LDA relaxations and responses to fields and strains, for 3 phases, in our DFT code (96 atoms): 1,869 s on 8 vCPUs (AMD EPYC).", "HSE06 relaxations and responses to fields and strains, for 3 phases, in our DFT code (96 atoms): 445 s on one H200."]}